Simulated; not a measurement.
{"formula": "RuSi", "space_group": "P2_13", "property": "surface energy and band edges", "of": {"face": "(1 0 0)", "termination": "Ru, with Si at 0.15 Å beneath it as cut"}, "method": {"name": "r²SCAN on a slab, with HSE06 for the band edges that are marked so", "program": "dft", "known_error": "In our tests on ten faces, ionisation energies were on average 0.4 eV off in HSE06 and 0.8 in r²SCAN, and up to 1.1 and 1.7 too low (MgO), and seven faces' affinities 0.3 and 0.4 eV off on average, and up to 0.9 and 1.2; the surface energy is untested."}, "notes": ["The band edges given are the crystal's own.", "The surface stress is rough: in our test on one face of a metal, it went from 0.8 to 1.9 N/m with the mesh and the thickness.", "The cut breaks 27.1 Ru–Si (2.38 to 2.70 Å) and 18.1 Ru–Ru (2.88 Å) bonds per nm², for the two new faces together.", "The slab is bare and stoichiometric. A learned potential (PET-OMat) chose its cut and starting positions, from which r²SCAN relaxed it, with its middle held. A reconstruction may have been missed.", "The remaining notes are on the crystal's structure and ground state.", "In an intermetallic compound, boride, carbide or silicide of a transition metal, the gap in r²SCAN can be too wide as well as too narrow."], "caution": "Some of these results are doubtful; see the notes after them.", "values": {"surface_energy_J_per_m2": 2.28, "ionisation_energy_eV": 4.71, "electron_affinity_eV": 4.41, "ionisation_energy_hse06_eV": 4.7, "electron_affinity_hse06_eV": 3.95, "work_function_eV": 4.62, "gap_at_face_eV": 0.0, "tensile_surface_stress_averaged_over_directions_N_per_m": 3.4, "outer_atoms_move_out_from_slab_middle_A": {"Ru": -0.2}}, "structure": {"cell": {"a": 4.705}, "sites": [["Ru", "4a", 0.1205, 0.1205, 0.1205], ["Si", "4a", 0.4123, 0.4123, 0.4123]], "relaxed_in": "r²SCAN", "starting_structure": "a calculated one from the Materials Project", "slab": {"atoms": 40, "thickness_A": 23.5, "surface_cell": {"a": 4.7, "b": 4.7, "gamma": 90.0}}}, "ground_state": {"method": "r²SCAN", "program": "dft", "energy_above_hull_meV_per_atom": 0, "magnetic_order": "none"}, "notes_on_the_results": {"notes": ["The face has states of its own at the Fermi level. Moments or a larger reconstruction could open a gap and lower the energy.", "The band edges in HSE06 rest on its gap for the crystal, of 0.74 eV. In our tests on eight semiconductors of Ru or Ir, HSE06's gaps were 0.3 eV wider than measured on average, and r²SCAN's were the nearer in six.", "HSE06 was run on a mesh that is coarse for a slab with no gap, so its band edges are less sure."]}, "run_times": {"this_property": ["The learned potential PET-OMat, screening and relaxations of candidate slabs, 3 runs (at most 128 atoms): from 48 s (1 face) to 2.2 min (8 faces) on 16 vCPUs (AMD EPYC), summing to 4.0 min.", "r²SCAN relaxation in a fixed cell, 12 runs (cell with vacuum): from 41 s (24 atoms, 25 k-points, 6 steps) to 46 min (96 atoms, 24 k-points, 4 steps) on 16 vCPUs, summing to 80 min.", "r²SCAN single point, 15 runs: from 12 s (32 atoms, 20 k-points, cell with vacuum) to 15 min (96 atoms, 45 k-points, cell with vacuum) on 16 vCPUs, summing to 57 min.", "r²SCAN single point, 7 runs: from 28 s (8 atoms, 325 k-points) to 2.9 min (8 atoms, 1,944 k-points) on 4 vCPUs, summing to 8.6 min.", "HSE06 single point with band energies, 3 runs (8 atoms, 128 k-points): from 18 s (bands at 3 k-points) to 85 s (bands at 10 k-points) on 16 vCPUs (AMD EPYC), summing to 2.4 min.", "r²SCAN single point with band energies, 2 runs (8 atoms, bands at 1 k-point): 4 s (128 k-points) and 5 s (250 k-points) on 4 vCPUs (AMD EPYC).", "HSE06 single point, 3 runs (cell with vacuum): from 3.9 min (24 atoms, 25 k-points) to 11 min (32 atoms, 20 k-points) on 16 vCPUs, summing to 23 min.", "HSE06 single point (64 atoms, 8 k-points, cell with vacuum): 34 min on 32 vCPUs (AMD EPYC).", "Together these used 63 vCPU-hours.", "These runs were for 4 cuts of its faces together."]}}